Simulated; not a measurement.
{"formula": "Li2SO4·H2O", "space_group": "P2_1", "property": "the gap in a hybrid that is tuned to an exact condition in this crystal", "method": {"name": "an optimally tuned hybrid, starting from the crystal as relaxed in r²SCAN", "program": "Our DFT code; Quantum ESPRESSO 7.5 and the patched development version 8.0dev_s227 for the tuning; Wannier90 4.0.3", "run_in": "an optimally tuned hybrid", "in_general": "It is a PBE-based variant of Wing et al.'s hybrid (arXiv:2012.03278). Exact exchange has a share 1/ε∞ at long range. At short range it is tuned until removing an electron from a valence Wannier function costs its level's depth. Elements beyond Ni bring spin–orbit coupling. On 16 simple solids' measured cells, ours missed measured gaps by 0.13 eV on average, 0.4 at worst, allowing for omitted zero-point motion. Quantum ESPRESSO gives the energies, Wannier90 the function, pydefect the images' term and our DFT code the bands. Our own scripts find the share and the function's level and spread, and take spin–orbit coupling and off-mesh edges from a simpler hybrid.", "caveats": ["With r²SCAN's permittivity in place of a hybrid's, this version's gaps lay 0.1 eV under the published method's on average in 16 solids, and 0.3 eV under at most."]}, "notes": ["The crystal as relaxed in r²SCAN was calculated, with no atom moved, in a hybrid based on PBE whose share of exact exchange changes smoothly with the distance between electrons, from one value to another, and is half-way at 1.3 Å. That distance, set by a range parameter of 0.2 per bohr, is held fixed. Quantum ESPRESSO and Wannier90 tuned the share, and our DFT code gave the bands.", "The share at short range was tuned on a Wannier function of the topmost isolated valence bands (10 per formula unit), the one whose mean level was highest in a first trial. Its centre is at O, and its spread is 1.51 Å².", "This is the gap of a rigid lattice. Zero-point motion narrows MgO's by 0.5 eV and LiF's by 1.2 (Miglio et al., arXiv:2011.12765; Engel et al., arXiv:2205.04265)."], "values": {"band_gap_by_the_optimally_tuned_hybrid_in_eV": 10.26, "excess_of_the_least_direct_gap_over_the_band_gap_by_the_optimally_tuned_hybrid_in_eV": 0, "tuned_share_of_exact_exchange_at_short_range_in_%": 38.8, "spread_of_the_Wannier_function_that_it's_tuned_on_in_Å²": 1.51}, "structure": {"cell": {"a": 5.457, "b": 4.82, "c": 8.134, "beta": 107.05}, "sites": [["Li", "2a", 0.0593, 0, 0.3953], ["Li", "2a", 0.1959, 0.5099, 0.0068], ["H", "2a", 0.4719, 0.8927, 0.3149], ["H", "2a", 0.4931, 0.6348, 0.5485], ["S", "2a", 0.209, 0.0122, 0.7919], ["O", "2a", 0.0645, 0.124, 0.621], ["O", "2a", 0.1028, 0.1331, 0.9244], ["O", "2a", 0.1764, 0.7065, 0.79], ["O", "2a", 0.4138, 0.9645, 0.4088], ["O", "2a", 0.4811, 0.0869, 0.8287]], "relaxed_in": "r²SCAN", "starting_structure": "a measured one from the Crystallography Open Database"}, "notes_on_the_results": {"notes": ["At long range the share is 45.6%, the inverse of the electronic permittivity, which by perturbation theory in r²SCAN is 2.19, the mean of the principal values 2.15, 2.20 and 2.24.", "In exact theory, taking an electron out of the highest filled level costs just that level's depth. A solid's bands are too spread out to show whether a hybrid obeys this, so it is asked of the function. In a cell of 80 atoms, with 1.00 eV added for the hole's periodic images, taking the electron out cost 0.03 eV more than the depth at a share of 38%, and 0.13 eV less than the depth at a share of 42%. A straight line through those gives the tuned share, 38.8%. An error of a tenth in the images' term would move that by 2.5 points.", "Band gap in the tuned hybrid, without spin–orbit coupling: 10.26 eV, direct, at Γ."]}, "run_times": {"this_calculation": ["Our DFT code, r²SCAN DFPT permittivity and Born charges with their ground state (20 atoms, 48 k-points): 28 s on 16 vCPUs (AMD EPYC).", "pydefect, image-charge correction: 1 s on 4 vCPUs (AMD EPYC).", "Our DFT code, PBE-based global hybrid single point with band energies (20 atoms, 24 k-points, bands at 4 k-points): 27 s on 16 vCPUs (AMD EPYC).", "Our DFT code, range-separated hybrid single point (20 atoms, 24 k-points): 33 s on 16 vCPUs (Intel Xeon)."]}}